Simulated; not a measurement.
{"formula": "Mn9Fe4Ga11", "space_group": "Cmmm", "property": "magnetic ground state among collinear orders", "method": {"name": "r²SCAN", "program": "dft", "known_error": "On metals of V to Ni other than oxides and halides in our tests, it told rightly whether a magnet has a net moment or is an antiferromagnet in 82 of 96, made strong magnets' net moments 14% too large on average, and gave moments to 13 of 22 that have no magnetic order. Its competing phases and elements may have used any of our builds. Put on one zero, their energies agreed within 0.13 meV per atom in nine of ten, but about one magnetic run in fifty ended in another state."}, "notes": ["The moments are spins alone, and a site's is that within a sphere whose radius is about 0.4 of its atom's shortest bond.", "A label such as Mn1 counts that element's sites, in the structure's order.", "Moments that are too large can reverse the polarisation's sign, as they do in iron.", "r²SCAN puts the magnetic metals Cr, Fe and Co too low in energy beside many of their compounds, so one that has been made can seem unstable, most of all where that element is among its competing phases.", "In our tests r²SCAN made most magnetic metals' net moments too large, a few by over half. A weak moment can be several times too large, and even a large one may not be real.", "r²SCAN's large moments on Mn made several metals' volumes over 5% too large in our tests."], "caution": "Some of these results are doubtful; see the notes after them.", "values": {"magnetic_order": "ferrimagnetic", "kind_of_order_is_decided_in_this_method": false, "net_moment_μB_per_formula_unit": 3.69, "magnetisation_T": 0.13, "site_moments_μB": {"Mn1": 3.83, "Mn2": [3.48, -3.48], "Mn3": [3.36, -3.36], "Fe": [2.62, -2.67], "Ga3": [0.07, -0.12], "Ga5": [0.03, -0.03]}, "spin_polarisation_at_fermi_level_percent": -3, "list_of_orders": [{"order": "the ground state's order (spins opposed in none of the Fe–Mn2 pairs at 2.61 Å, none of the Fe–Mn3 pairs at 2.65 Å, half of the Fe–Mn1 pairs at 2.89 Å and all of the Mn2–Mn2 pairs at 3.69 Å)", "energy_meV_per_magnetic_atom": -26}, {"order": "spins opposed in none of the Fe–Mn2 pairs at 2.61 Å, none of the Fe–Mn3 pairs at 2.65 Å, all of the Fe–Mn1 pairs at 2.89 Å and all of the Mn2–Mn2 pairs at 3.69 Å", "energy_meV_per_magnetic_atom": -23}, {"order": "spins opposed in none of the Fe–Mn2 pairs at 2.61 Å, none of the Fe–Mn3 pairs at 2.65 Å, all of the Fe–Mn1 pairs at 2.89 Å and none of the Mn2–Mn2 pairs at 3.69 Å", "energy_meV_per_magnetic_atom": -4.1}, {"order": "parallel spins", "energy_meV_per_magnetic_atom": 0}, {"order": "spins opposed in all of the Fe–Mn2 pairs at 2.61 Å, none of the Fe–Mn3 pairs at 2.65 Å, none of the Fe–Mn1 pairs at 2.89 Å and none of the Mn2–Mn2 pairs at 3.69 Å", "energy_meV_per_magnetic_atom": 31}, {"order": "Fe opposed to Mn (spins opposed in all of the Fe–Mn2 pairs at 2.61 Å, all of the Fe–Mn3 pairs at 2.65 Å, all of the Fe–Mn1 pairs at 2.89 Å and none of the Mn2–Mn2 pairs at 3.69 Å)", "energy_meV_per_magnetic_atom": 119}]}, "structure": {"cell": {"a": 12.468, "b": 19.78, "c": 2.719}, "sites": [["Mn", "2a", 0, 0, 0], ["Mn", "8p", 0.109, 0.2215, 0], ["Mn", "8p", 0.1139, 0.4113, 0], ["Fe", "8p", 0.1743, 0.0962, 0], ["Ga", "2c", 0.5, 0, 0.5], ["Ga", "4h", 0.2561, 0, 0.5], ["Ga", "4j", 0, 0.1213, 0.5], ["Ga", "4j", 0, 0.3181, 0.5], ["Ga", "8q", 0.2184, 0.316, 0.5]], "relaxed_in": "r²SCAN", "starting_structure": "a calculated one from the Alexandria database"}, "ground_state": {"method": "r²SCAN", "program": "dft", "energy_above_hull_meV_per_atom": 91}, "notes_on_the_results": {"notes": ["By their coarse meshes of k-points, the list's energies can be several meV off.", "The polarisation is averaged over about 0.1 eV, and is negative since it favours the minority spin.", "The magnetic order is undecided, since the lowest states are too close to rank with confidence. One of them has opposed spins and no net moment, and the values are for another. Spins are parallel out to 2.84 Å, and opposed in half of the Fe–Mn1 pairs at 2.89 Å and in all of the Mn3–Mn3 pairs at 3.51 Å.", "This is the lowest state found from 50 collinear starts. The list's distances and energies, per Mn or Fe atom, are from rougher runs with fewer k-points, on one structure close to the final one. With the two compared states relaxed and with the full k-points, this state lies 14.1 meV per Mn or Fe atom below parallel spins. The list leaves out further states, from +7.4 up.", "In its magnetic order, a distortion shifts atoms by up to 0.03 Å, which is averaged out in the structure that is given."]}}